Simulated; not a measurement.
{"formula": "HfCo4Ge2", "space_group": "P4_2/mnm", "property": "magnetic ground state among collinear orders", "method": {"name": "r²SCAN", "program": "dft", "known_error": "On metals of V to Ni other than oxides and halides in our tests, it told rightly whether a magnet has a net moment or is an antiferromagnet in 82 of 96, made strong magnets' net moments 14% too large on average, and gave moments to 13 of 22 that have no magnetic order. Its competing phases and elements may have used any of our builds. Put on one zero, their energies agreed within 0.13 meV per atom in nine of ten, but about one magnetic run in fifty ended in another state."}, "notes": ["The moments are spins alone, and a site's is that within a sphere whose radius is about 0.4 of its atom's shortest bond.", "The values with spin–orbit coupling rest on a further run, with no atom moved and the spins started along c. All the others leave it out.", "Moments that are too large can reverse the polarisation's sign, as they do in iron.", "r²SCAN puts the magnetic metals Cr, Fe and Co too low in energy beside many of their compounds, so one that has been made can seem unstable, most of all where that element is among its competing phases.", "In our tests r²SCAN made most magnetic metals' net moments too large, a few by over half. A weak moment can be several times too large, and even a large one may not be real."], "caution": "Some of these results are doubtful; see the notes after them.", "structure": {"cell": {"a": 6.919, "c": 3.877}, "sites": [["Hf", "2a", 0, 0, 0], ["Co", "8i", 0.1441, 0.5974, 0], ["Ge", "4f", 0.2886, 0.2886, 0]], "relaxed_in": "r²SCAN", "starting_structure": "a calculated one from the Alexandria database"}, "values": {"magnetic_order": "ferromagnetic", "kind_of_order_is_decided_in_this_method": true, "net_moment_μB_per_formula_unit": 6.31, "magnetisation_T": 0.79, "site_moments_μB": {"Co": 1.67}, "spin_polarisation_at_fermi_level_percent": -27, "with_spin_orbit": {"sizes_of_spin_moments_μB": {"Co": 1.66}, "net_spin_moment_μB_per_formula_unit": 6.27}, "without_it_on_the_same_k_points": {"sizes_of_spin_moments_μB": {"Co": 1.67}, "net_spin_moment_μB_per_formula_unit": 6.29}, "list_of_orders": [{"order": "parallel spins", "energy_meV_per_magnetic_atom": 0}, {"order": "spins opposed in none of the Co–Co pairs at 2.41 Å, all at 2.53 Å, none at 2.58 Å and all at 4.43 Å", "energy_meV_per_magnetic_atom": 62}, {"order": "spins opposed in 1/4 of the Co–Co pairs at 2.41 Å, 1/4 at 2.53 Å, 1/4 at 2.58 Å and half at 4.43 Å", "energy_meV_per_magnetic_atom": 67}, {"order": "spins opposed in all of the Co–Co pairs at 2.41 Å, none at 2.53 Å, half at 2.58 Å and none at 4.43 Å", "energy_meV_per_magnetic_atom": 89}]}, "ground_state": {"method": "r²SCAN", "program": "dft", "energy_above_hull_meV_per_atom": 75}, "notes_on_the_results": {"notes": ["By their coarse meshes of k-points, the list's energies can be several meV off.", "The polarisation is averaged over about 0.1 eV, and is negative since it favours the minority spin.", "This is the lowest state found from 18 collinear starts. The list's distances and energies, per Co, are from rougher runs with fewer k-points, on the structure relaxed from parallel spins. With the two compared states relaxed and with the full k-points, the best other state of short period lies 54 meV per Co higher. An order that turns over less often, as with two layers up and two down, or unevenly, as with one spin in four, lies closer to parallel spins, at +51 meV per Co with the full k-points, but isn't counted as the best other state. The list leaves out further states, from +94 up."]}}